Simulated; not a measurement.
{"formula": "Zn2Si2SbAs3", "space_group": "C2", "property": "Bader charges", "method": {"name": "r²SCAN, with Bader's analysis of the density", "program": "our DFT code", "known_error": "In our tests on over 100 crystals, our DFT code's and VASP's mean charges of an element differed by 0.01 e in the median, and by about 0.3 e at most, in perchlorates, where our DFT code's match a calculation with all the electrons."}, "notes": ["A Bader charge is not an oxidation state: in a salt it's usually smaller, and in an alloy it also counts how the atoms share the space.", "Our own script averages the atoms' charges, and gives any maximum of the density on a bond between two like atoms of a non-metal or metalloid to those atoms.", "The values leave out spin–orbit coupling."], "caution": "The crystal's structure or ground state is in some doubt; see the notes after the results.", "values": {"mean_charges_e": {"Zn": 0.53, "Si": 0.96, "Sb": -0.28, "As": -0.89}, "mean_basin_volumes_Å3": {"Zn": 16.4, "Si": 15.9, "Sb": 32.6, "As": 28.6}}, "structure": {"cell": {"a": 12.498, "b": 5.71, "c": 5.738, "beta": 116.67}, "sites": [["Zn", "4c", 0.1306, 0, 0.8673], ["Si", "4c", 0.1291, 0.5255, 0.3906], ["Sb", "2a", 0, 0.2702, 0], ["As", "2b", 0, 0.755, 0.5], ["As", "4c", 0.2499, 0.2658, 0.7359]], "relaxed_in": "r²SCAN", "starting_structure": "a calculated one, made by putting other elements into a structure from the Materials Project or the Crystallography Open Database and relaxing it with the learned potential PET-OMat"}, "ground_state": {"method": "r²SCAN", "program": "our DFT code", "energy_above_hull_meV_per_atom": 32, "magnetic_order": "none"}, "notes_on_the_results": {"notes": ["The remaining notes are on the crystal's structure and ground state.", "Without spin–orbit coupling, a narrow gap in r²SCAN of a compound of Sb, Te, Hg or Tl can be too wide as well as too narrow."]}, "run_times": {"this_property": ["Our DFT code, r²SCAN single point with Bader charges (8 atoms, 200 k-points): 24 s on 4 vCPUs (AMD EPYC)."]}}